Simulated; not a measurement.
{"material": "amorphous Zn₇₀Si₃₀ oxide", "nominal_atomic_percent": {"O": 56.52, "Si": 13.04, "Zn": 30.43}, "how_its_cells_were_made": "The learned potential PET-MAD-S 1.6 cooled 6 melts of about 100 atoms (starting temperature 3200 to 3800 K) at 71 to 84 K/ps, with its pressure corrected to DFT's, to 45% of their starting temperature, and then to 300 K in a few ps. VASP, in r²SCAN+rVV10 without spin, then relaxed each glass's atoms and volume at 0 K. Springs kept the hot anions from pairing. So fast a quench leaves more disorder than a real glass has, and the composition may really crystallise or unmix.", "cell": "Number 1 of 6. One cell's values scatter about the glass's.", "atoms_in_the_cell": {"O": 56, "Si": 13, "Zn": 30}, "structure": {"method": "A learned potential's quench, last relaxed in r²SCAN+rVV10 by our DFT code.", "cubic_cell_side_angstrom": 10.767, "positions_angstrom": {"O": [[9.06, 6.81, 10.51], [8.99, 4.63, 8.92], [6.47, 0.49, 1.99], [6.36, 4.44, 7.45], [9.05, 4.02, 5.73], [0.36, 5.27, 6.81], [7.57, 8.55, 0.92], [5.86, 3.17, 1.48], [3.09, 9.62, 5.5], [1.85, 6.24, 8.87], [8.54, 0.64, 5.18], [2.81, 2.24, 0.55], [7.62, 6.73, 6.65], [10.73, 9.6, 4.58], [3.73, 1.35, 3.55], [0.89, 0.39, 10.62], [8.61, 2.4, 2.86], [0.37, 2.23, 1.64], [8.89, 6.06, 2.87], [4.86, 7.02, 5.26], [2.8, 1.43, 8.06], [4.41, 5.98, 2.16], [6.99, 1.83, 7.39], [0.22, 1.82, 4.23], [0.64, 2.77, 9.77], [8.61, 1.64, 10.45], [9.67, 10.73, 2.31], [0.69, 10.45, 7.34], [10.63, 8.37, 2.25], [2.98, 4.08, 8.01], [10.45, 4.11, 3.16], [4.64, 2.6, 6.63], [6.44, 4.47, 4.32], [1.95, 7.4, 6.59], [2.05, 2.79, 5.89], [4.99, 8.32, 10.68], [3.83, 5.23, 10.29], [7.28, 7.87, 8.96], [9.33, 9.38, 9.92], [1.64, 10.29, 2.63], [5.92, 10.41, 9.27], [8.6, 9.31, 7.16], [5.29, 2.74, 9.23], [2.18, 7.97, 0.91], [4.42, 6.34, 8.04], [6.9, 5.28, 10.39], [3.69, 9.14, 8.38], [1.93, 7.35, 3.5], [9.25, 4.49, 0.79], [10.36, 7.35, 7.92], [7.68, 8.94, 3.87], [0.57, 5.98, 1.59], [10.13, 2.08, 7.32], [6.17, 9.0, 6.68], [3.78, 10.56, 10.64], [4.78, 8.95, 3.08]], "Si": [[8.28, 8.22, 10.28], [0.11, 9.87, 2.95], [3.26, 5.46, 8.79], [3.1, 2.75, 7.11], [7.44, 8.18, 7.33], [1.2, 7.39, 2.05], [0.94, 6.57, 7.55], [1.25, 1.99, 0.29], [10.0, 5.21, 2.05], [8.53, 5.28, 10.32], [5.84, 2.94, 7.7], [10.23, 2.49, 2.93], [4.62, 9.54, 9.66]], "Zn": [[4.87, 1.66, 2.15], [5.55, 4.67, 2.72], [8.83, 9.45, 5.26], [2.13, 1.95, 4.13], [9.64, 0.17, 0.3], [5.86, 9.41, 1.48], [5.3, 4.08, 10.68], [2.18, 9.92, 0.72], [3.92, 7.86, 6.81], [3.87, 1.57, 9.84], [2.67, 10.33, 7.22], [0.8, 1.26, 8.5], [6.67, 10.74, 7.6], [5.95, 8.57, 4.65], [8.48, 7.88, 2.49], [3.49, 10.22, 3.72], [0.21, 3.51, 6.17], [10.32, 9.2, 8.24], [1.53, 8.47, 5.1], [9.48, 2.77, 9.19], [8.37, 2.31, 6.16], [7.89, 0.42, 3.33], [6.01, 5.56, 5.82], [9.14, 5.5, 7.12], [7.48, 2.1, 1.09], [8.29, 4.45, 4.04], [3.89, 7.12, 3.57], [10.48, 0.64, 5.86], [3.88, 6.9, 0.58], [6.17, 5.99, 8.74]]}}, "density": {"method": "The volume that VASP's r²SCAN+rVV10 gave after the learned potential's quench.", "known_error": "It was 4% from the measured density (root mean square) in 45 oxide glasses and dense films.", "g_per_cm3": 4.29}, "thermal_conductivity": {"method": "Calculated by the harmonic theory of Allen and Feldman, in r²SCAN+rVV10 without spin, by our plane-wave PAW DFT code. That relaxed the cell's atoms again at its volume, to 0.003 eV/Å, and found its force constants by perturbation theory, at 500 eV and Γ. They were interpolated to 4×4×4 wavevectors, with the long-ranged forces of the Born charges. A mode's diffusivity sums its couplings to the others by the heat flux, and we gave that sum's delta function a Gaussian's standard deviation of 1.2 meV, which is four spacings of the lower half of the modes. The modes have Bose–Einstein statistics, and the structure is frozen at every temperature. Anharmonicity, the long free paths of sound waves, any electrons' heat and a film's interfaces are left out.", "known_error": "It usually reads low, and it failed its check on films. For about 55 bulk oxide glasses at room temperature, it gave a median 0.8 of the measured value, and 0.65 to 1.1 for eight in ten. About a quarter of those were measured as diffusivities, which we multiplied by our own heat capacities. For 19 oxide and nitride films the median was 0.8 too, but that range was 0.5 to 1.6, and it predicted the changes between one laboratory's films no better than assuming none. In–Zn and In–Ga–Zn oxides read 0.45 to 0.75, and no oxide of Hf or Zr could be checked. Other temperatures are nearly unchecked, and the cold values can be much lower still, as Si₃N₄'s was at 100 K.", "cautions": ["Some of these results are doubtful; see the notes after them."], "at_300_k_w_per_m_k": 0.648, "along_x_y_and_z_at_300_k_w_per_m_k": [0.62, 0.676, 0.648], "by_temperature_w_per_m_k": {"100 K": 0.405, "150 K": 0.506, "200 K": 0.571, "250 K": 0.616, "300 K": 0.648, "400 K": 0.69, "500 K": 0.714, "600 K": 0.73}, "notes_on_the_results": {"cautions": ["In this cell, some interpolated modes away from Γ are imaginary, and are left out."]}}, "dielectric_response": {"method": "Perturbation theory in r²SCAN+rVV10 by our DFT code, on a shifted 2×2×2 mesh, with the ions' part from the harmonic modes at Γ. One soft mode can dominate that part in a cell.", "known_error": "These weren't themselves checked against measurements. In 356 oxide cells both constants were a median 2% above those of a method in VASP, whose static constant erred by about 25% against measured oxides. That one was 1.6 to 1.8 times too high for five of nine films with much La or Zr, and only 0.4 to 0.6 of the four highest measured constants, those of Nb₂O₅, SrTa₂O₆, LaLuO₃ and a bismuth borate.", "electronic_dielectric_constant": 3.18, "static_dielectric_constant": 10.9, "mean_born_charges_e": {"O": -1.84, "Si": 3.2, "Zn": 2.05}}, "run_times": ["r²SCAN+rVV10 relaxation, perturbation theory with a field and Allen–Feldman sums in our DFT code (99 atoms): 516 s on 16 vCPUs (AMD EPYC)."]}